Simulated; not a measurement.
{"material": "amorphous Sb₅₇In₁₁Te₁₈Se₁₄", "family": "selector and phase-change alloys", "design": {"base": "Sb", "second": "In", "second_percent": 11, "third": "Se", "third_percent": 14, "fourth": "Te", "fourth_percent": 18}, "nominal_atomic_percent": {"In": 11.0, "Sb": 57.0, "Se": 14.0, "Te": 18.0}, "method": "One cell of this glass, which learned potentials quenched from the melt and DFT then relaxed. One cell's values scatter about the glass's. The melts were cooled under a load, which was chosen to bring six trial glasses near their measured densities. So fast a quench leaves more disorder than a real glass has, and the composition may really crystallise or unmix. VASP then calculated the cells in r²SCAN+rVV10 at one k-point, without spin. A cell counts as relaxed if no force is over 0.15 eV/Å. A learned potential proposes how the ions follow a strain or a field, and directions in which it slides are pinned. That can leave one cell's modulus a fifth too high. The moduli are Voigt's averages, an upper bound. Neighbours are counted within 0.4 Å of the sum of their covalent radii but not across four-membered rings, and their means are over the atoms. The mean bond length averages each kind of bond's median. The formation energy is from the elements' crystals and molecules, whose runs had their own cutoff and k-meshes, with no correction. The electrons' responses are plain r²SCAN's. The spectrum is of independent electrons on a finer mesh, with the empty bands raised by HSE06's shift. Tauc's line is fitted where α is 100,000 to 400,000 per cm. The index is at 1550 nm, from that spectrum alone. The index leaves out the defects' absorption, below the Tauc gap or under 0.25 eV in r²SCAN. A nearly gapless cell's index can be a fifth from the others'.", "check_against_measurements": {"summary": "Against measurements on chalcogenide films and glasses, this method's mean error, and its root-mean-square error in a change, were: density 3% low and 4% (32 cases, and 1 with no value); Young's modulus 14% low and 20% (32 cases); index 7% high and 11% (18 cases); dielectric constant κ 4% high and 24% (8 cases, and 2 with no value); Tauc gap 22% low and 29% (27 cases). Over amorphous materials of all sorts, they were 1% high and 2% for 50 bond lengths, and 1% high and 13% for 53 coordination numbers. Between like materials the Tauc gap did no better than predicting no change. There were too few cases to judge dielectric constant κ. No formation energy or thermal conductivity was compared.", "properties": {"density": {"bar": "met", "least_change_taken_as_resolved": "10%"}, "Young's modulus": {"bar": "missed, with an error in a change of 20%, against a bar of 13% and 44% for predicting no change", "least_change_taken_as_resolved": "22%"}, "refractive index": {"bar": "missed, with an error in a change of 11%, against a bar of 3.5% and 22% for predicting no change", "least_change_taken_as_resolved": "13%"}, "mean bond length": {"bar": "missed, with an error in a change of 2.7% among films, against a bar of 2% and 22% for predicting no change", "least_change_taken_as_resolved": "4%"}, "mean coordination number": {"bar": "missed, with an error in a change of 13% (15% among films), against a bar of 10% and 69% for predicting no change", "least_change_taken_as_resolved": "17%"}}, "failed": {"Tauc gap, between like materials": "an error in a change of 29%, against a bar of 9% and 24% for predicting no change"}}, "atoms_in_the_cell": {"In": 11, "Sb": 57, "Se": 14, "Te": 18}, "density_g_per_cm3": 5.961, "youngs_modulus_gpa": 26.753, "mean_coordination": 3.0, "mean_bond_length_angstrom": 2.858, "formation_energy_ev_per_atom": -0.045, "refractive_index": 5.152, "bulk_modulus_gpa": 20.561, "shear_modulus_gpa": 10.425, "hse06_gap_between_levels_at_gamma_ev": 0.554, "failures": ["It gave no response to a field. Its ε∞ was very uneven or far too large, as a level in the gap can make it, and is left out."], "structure_from_the_learned_potential": {"cubic_cell_side_angstrom": 14.558, "positions_angstrom": {"In": [[3.616, 1.654, 0.163], [11.465, 13.758, 11.465], [2.605, 14.508, 3.49], [9.711, 6.809, 8.839], [2.225, 12.703, 13.757], [11.754, 1.759, 0.886], [12.778, 3.114, 6.387], [4.694, 3.295, 7.923], [1.595, 4.398, 4.74], [4.522, 5.204, 13.893], [1.477, 5.716, 1.23]], "Sb": [[5.123, 9.237, 8.75], [3.615, 11.824, 3.547], [1.28, 11.005, 5.419], [8.691, 13.442, 10.882], [12.638, 8.007, 8.543], [0.824, 9.049, 9.311], [3.705, 7.33, 7.097], [12.753, 10.905, 0.626], [10.148, 4.074, 8.036], [4.317, 0.462, 7.466], [9.094, 12.883, 0.418], [6.53, 10.608, 0.169], [1.284, 3.867, 11.349], [10.977, 5.775, 0.88], [11.444, 3.875, 12.044], [7.567, 0.113, 13.253], [7.892, 1.086, 5.65], [8.098, 3.993, 6.007], [9.837, 4.483, 3.718], [1.858, 3.205, 8.607], [1.442, 0.456, 7.85], [12.728, 13.378, 4.078], [6.102, 4.985, 9.785], [11.923, 7.556, 13.292], [3.28, 9.92, 12.413], [9.455, 8.224, 1.31], [0.612, 8.912, 12.566], [4.17, 9.067, 0.754], [12.473, 9.512, 6.049], [14.542, 1.419, 12.365], [9.107, 0.421, 3.106], [2.464, 6.66, 9.653], [11.844, 13.644, 14.358], [6.909, 9.961, 6.147], [8.346, 7.435, 3.825], [13.448, 12.178, 6.701], [10.085, 12.483, 6.668], [4.602, 8.564, 3.683], [5.163, 1.295, 4.141], [6.155, 1.141, 1.442], [5.938, 6.103, 2.901], [9.642, 8.937, 6.752], [5.283, 12.76, 13.304], [5.272, 0.274, 10.106], [5.826, 12.004, 10.58], [1.048, 8.374, 6.493], [3.525, 1.952, 11.841], [10.092, 12.343, 3.76], [4.696, 7.707, 11.198], [12.952, 6.99, 2.941], [11.425, 1.99, 3.647], [8.494, 4.383, 14.186], [8.495, 3.384, 10.273], [11.667, 9.918, 10.474], [3.034, 11.166, 9.718], [7.86, 0.886, 9.006], [7.513, 9.54, 12.035]], "Se": [[2.179, 6.18, 13.331], [2.43, 10.949, 1.323], [11.356, 9.19, 2.825], [9.811, 2.07, 13.627], [5.746, 3.456, 12.462], [14.401, 11.4, 13.083], [14.433, 4.226, 2.729], [7.645, 3.54, 1.91], [3.6, 3.98, 1.477], [14.125, 7.959, 0.403], [0.478, 4.891, 7.152], [7.334, 9.937, 3.54], [14.174, 11.694, 2.66], [12.83, 12.146, 9.865]], "Te": [[1.737, 14.019, 11.071], [7.194, 12.691, 6.742], [4.422, 4.015, 5.138], [9.112, 7.015, 11.684], [12.502, 1.746, 10.332], [13.349, 3.699, 14.19], [1.252, 0.302, 0.915], [11.745, 5.951, 5.357], [9.19, 10.432, 9.175], [13.272, 6.053, 11.251], [6.079, 12.976, 2.543], [0.799, 1.363, 5.167], [9.835, 10.938, 13.002], [3.598, 11.893, 6.749], [6.95, 6.749, 7.713], [6.556, 6.937, 0.212], [1.97, 7.272, 3.569], [10.599, 0.654, 7.108]]}}, "structure_relaxed_by_dft": {"cubic_cell_side_angstrom": 14.787, "positions_angstrom": {"In": [[3.762, 1.569, 0.191], [11.584, 13.933, 11.732], [2.682, 0.013, 3.534], [10.075, 6.889, 8.915], [2.222, 12.946, 13.952], [11.86, 1.632, 0.809], [12.979, 3.116, 6.487], [4.845, 3.416, 8.016], [1.551, 4.387, 4.918], [4.547, 5.308, 14.098], [1.72, 5.502, 1.437]], "Sb": [[5.143, 9.402, 8.962], [3.711, 12.118, 3.551], [1.37, 11.206, 5.518], [8.72, 13.746, 11.122], [12.825, 8.268, 8.591], [0.821, 9.362, 9.522], [3.705, 7.489, 7.3], [13.063, 10.651, 0.706], [10.295, 4.102, 8.09], [4.413, 0.576, 7.636], [9.243, 12.999, 0.425], [6.443, 10.789, 0.195], [1.303, 3.892, 11.54], [11.197, 5.945, 0.736], [11.665, 3.848, 12.14], [7.702, 0.155, 13.596], [8.207, 1.158, 5.823], [8.308, 4.066, 5.996], [10.049, 4.499, 3.669], [1.955, 3.361, 8.746], [1.531, 0.583, 7.934], [12.944, 13.462, 3.957], [6.263, 5.09, 9.893], [11.979, 7.598, 13.152], [3.224, 9.969, 12.588], [9.658, 8.372, 1.279], [0.476, 9.149, 12.846], [4.098, 9.194, 0.767], [12.625, 9.691, 6.061], [14.769, 1.414, 12.471], [9.307, 0.442, 3.214], [2.301, 6.868, 9.791], [11.98, 13.72, 14.624], [7.045, 10.084, 6.247], [8.534, 7.572, 3.785], [13.653, 12.347, 6.645], [10.178, 12.683, 6.742], [4.64, 8.704, 3.659], [5.174, 1.367, 4.288], [6.238, 1.149, 1.588], [6.087, 6.263, 2.86], [9.817, 9.168, 6.812], [5.295, 13.048, 13.635], [5.139, 0.268, 10.379], [6.075, 12.182, 11.008], [1.12, 8.629, 6.721], [3.665, 2.083, 12.1], [10.224, 12.558, 3.836], [4.591, 7.787, 11.335], [13.25, 6.892, 2.892], [11.655, 2.055, 3.609], [8.685, 4.491, 14.467], [8.651, 3.442, 10.34], [11.766, 10.12, 10.554], [3.081, 11.25, 9.903], [7.741, 0.94, 9.26], [7.351, 9.774, 12.375]], "Se": [[2.11, 6.215, 13.75], [2.53, 11.256, 1.34], [11.655, 9.256, 2.75], [9.862, 2.148, 13.868], [5.818, 3.558, 12.67], [14.65, 11.648, 13.269], [14.634, 4.227, 2.794], [7.915, 3.752, 2.009], [3.851, 3.943, 1.505], [0.016, 8.608, 0.634], [0.46, 4.968, 7.322], [7.393, 10.002, 3.627], [14.397, 11.733, 2.658], [12.738, 12.41, 9.881]], "Te": [[1.758, 14.28, 11.259], [7.283, 12.831, 6.717], [4.426, 4.063, 5.19], [9.56, 7.02, 11.851], [12.723, 1.656, 10.484], [13.43, 3.663, 14.402], [1.304, 0.345, 0.947], [12.065, 6.042, 5.291], [9.248, 10.447, 9.299], [13.543, 5.989, 11.358], [6.187, 13.287, 2.639], [0.79, 1.31, 5.24], [9.784, 11.076, 13.117], [3.563, 12.308, 6.881], [7.299, 6.89, 8.018], [6.582, 7.084, 0.162], [2.066, 7.188, 3.697], [10.696, 0.634, 7.21]]}}, "run_times": ["melt and quench on a learned NEP in LAMMPS, and an anneal on PET-MAD-S 1.6, 6 runs (100 atoms): 840 to 1,375 s each on 4 vCPUs (AMD EPYC).", "r²SCAN+rVV10 relaxation in VASP, 6 runs (100 atoms): 366 to 1,377 s each on 16 vCPUs (AMD EPYC, Intel Xeon).", "r²SCAN response to a field in VASP, with no result, 3 runs: 76 to 25,064 s each on 16 vCPUs (AMD EPYC, Intel Xeon).", "r²SCAN+rVV10 elastic constants in VASP, 6 runs (100 atoms): 821 to 1,254 s each on 16 vCPUs (AMD EPYC, Intel Xeon).", "HSE06 levels in VASP, 4 runs (100 atoms): 177 to 263 s each on 16 vCPUs (AMD EPYC, Intel Xeon).", "r²SCAN optical spectrum in VASP, 4 runs (100 atoms): 378 to 702 s each on 16 vCPUs (AMD EPYC, Intel Xeon).", "r²SCAN response to a field in VASP (100 atoms): 8,251 s on 16 vCPUs (AMD EPYC).", "r²SCAN+rVV10 force constants in VASP (100 atoms): 972 s on 16 vCPUs (AMD EPYC)."]}